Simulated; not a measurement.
{"formula": "Rb2VF6", "space_group": "Immm", "property": "effective masses", "method": {"name": "r²SCAN+U without spin–orbit coupling or phonons, as the bare bands' conductivity masses, averaged over each edge's carriers at 300 K", "program": "The DFT code and BoltzTraP2 26.3.1"}, "notes": ["A carrier's mass is the harmonic mean over directions.", "The distance to the next band is the least at one k-point, among the states within 0.1 eV of the edge.", "A density-of-states mass is that of one band with both spins which would hold as many carriers.", "The moments are held in their order, which a real crystal may have lost at 300 K. Another order, even of nearly the same energy, can halve or double a heavy mass.", "Values are capped at 50 mₑ. A heavier mass is only rough, and the interpolation's noise can make it far too light.", "These masses can depend strongly on the U, and with the same U two codes differed by a quarter in one of our tests. Real carriers in such a crystal may hop as small polarons, which are left out.", "Coordinates of k are in the reciprocal axes of the conventional cell.", "The remaining notes are on the crystal's structure and ground state.", "In our tests on five chlorides and bromides, the gap in r²SCAN with a U was up to 1.5 eV too narrow. We have tested no fluoride, whose gap may be several eV too narrow.", "r²SCAN+U can choose the wrong magnetic order, or give one to a crystal that really has none.", "A U can give moments to a compound with one d electron that really has none, as it does the metal SrVO₃, and VO₂, whose ions really pair.", "With a U, an order of the d orbitals can distort a crystal far more than it really does."], "caution": "Some of these results are doubtful; see the notes after them.", "values": {"electron_mass_mₑ": 35, "electron_masses_by_direction_mₑ": {"along a": 22, "along b": 35, "along c": "over 50"}, "electron_density_of_states_mass_mₑ": 12, "effective_density_of_conduction_states_at_300_K_per_cm3": 1.1e+21, "conduction_bottom_at": "zone-boundary point k = (0, 0, 1)", "distance_to_the_next_conduction_band_of_its_spin_eV": 0.0, "distance_to_the_conduction_bottom_of_the_other_spin_eV": 0.72, "hole_mass_mₑ": 45, "hole_masses_by_direction_mₑ": {"along a": 24, "along c": "over 50", "along b": "over 50"}, "hole_density_of_states_mass_mₑ": 12, "effective_density_of_valence_states_at_300_K_per_cm3": 1.1e+21, "valence_top_at": "zone-boundary point k = (0, 0, 1)", "distance_to_the_next_valence_band_of_its_spin_eV": 2.79, "distance_to_the_valence_top_of_the_other_spin_eV": 2.78}, "structure": {"cell": {"a": 5.942, "b": 6.001, "c": 8.694}, "sites": [["Rb", "4i", 0, 0, 0.2503], ["V", "2b", 0, 0.5, 0.5], ["F", "4j", 0.5, 0, 0.2148], ["F", "8n", 0.2845, 0.2196, 0]], "relaxed_in": "r²SCAN+U (U = 1 eV on V)", "starting_structure": "a calculated one from the Materials Project"}, "ground_state": {"method": "r²SCAN+U", "program": "dft", "energy_above_hull_meV_per_atom": 12, "magnetic_order": "ferromagnetic", "kind_of_order_is_decided_in_this_method": false}, "notes_on_the_results": {"notes": ["Electrons, whose edge lies at the zone-boundary point k = (0, 0, 1): 22.2 mₑ along a, 34.7 along b and 82 along c, with a harmonic mean of 34.9. Their density-of-states mass, that of one band with both spins which would hold as many carriers as all their valleys do, is 12.1 mₑ. At the edge's own wavevector, the next band of its spin lies 0.12 eV higher. Among the states within 0.1 eV of the edge, that vertical distance falls to zero. The other spin's edge lies about 0.72 eV higher.", "Holes, whose edge lies at the zone-boundary point k = (0, 0, 1): 24.5 mₑ along a, 59 along c and 110 along b, with a harmonic mean of 45.1. Their density-of-states mass, that of one band with both spins which would hold as many carriers as all their valleys do, is 12.4 mₑ. At the edge's own wavevector, the next band of its spin lies 2.95 eV lower. Among the states within 0.1 eV of the edge, that vertical distance falls to about 2.79 eV. The other spin's edge lies about 2.78 eV lower.", "The gap of these bands, 1.43 eV, is well under HSE06's, 3.32, but HSE06 can overstate the gaps of such compounds, so either may be the nearer.", "The remaining notes are on the crystal's structure and ground state.", "The crystal's structure is within 0.1 Å of space group I4/mmm.", "The crystal's relaxation began in space group Fm-3m with 9 atoms in the primitive cell, and didn't keep that symmetry.", "The crystal lies 12 meV per atom above another structure of this formula, one built by analogy with a form of Rb₂NbF₆, in space group C2/m.", "The magnetic order is undecided, since the lowest states are too close to rank with confidence.", "The gap depends on the order: in r²SCAN+U and on the same k-points, another state, with opposed spins and no net moment, has a gap that is 0.09 eV wider."], "on_the_method": {"known_error": "We have no test on magnets or on bands as narrow as its electrons' and holes', whose masses depend strongly on the functional and the U, and whose real carriers often hop as small polarons."}}, "run_times": {"this_property": ["r²SCAN+U single point with band energies, 4 runs (9 atoms, 360 k-points, spin-polarised): from 9 s (bands at 64 k-points) to 17 s (bands at 320 k-points) on 16 vCPUs, summing to 53 s.", "BoltzTraP2, band interpolation and Boltzmann transport (9 atoms, 3 bands, 85 irreducible k-points): 4 s on 4 vCPUs (Intel Xeon).", "Together these used 14 vCPU-minutes."]}}